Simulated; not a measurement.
{"formula": "LaFeBN", "space_group": "P4/nmm", "property": "magnetocrystalline anisotropy and orbital moments", "method": {"name": "r²SCAN with spin–orbit coupling, in the projected form, by second variation, summed by tetrahedra", "program": "dft", "known_error": "On 20 ferromagnetic metals in our tests, given their measured structures and orders, it had the measured easy direction for 16 and the anisotropy constant within a factor of two for 10, but another order can reverse its sign. r²SCAN has no unique form for spins that can tilt. On 60 random magnets with small cells, in the DFT code but with smearing, older PAW data and coarser k-meshes, the spin–orbit part in its multicollinear form, which we trust less, differed from the projected form's by a median of 21%, and had the other sign for 6. In the projected form, second variation came within 10% of self-consistent runs for 56 of the 58 of those that had both."}, "notes": ["The anisotropy is for 0 K, and includes the dipolar energy. We haven't tested the orbital moments against measurements.", "The remaining notes are on the crystal's structure and ground state.", "r²SCAN can give a metal moments that are too large, or that the real one lacks, and can choose the wrong order.", "r²SCAN puts the magnetic metals Cr, Fe and Co too low in energy beside many of their compounds, so this crystal's energy above the hull may be too high."], "structure": {"origin_choice": 2, "cell": {"a": 3.652, "c": 8.02}, "sites": [["La", "2c", 0.25, 0.25, 0.3283], ["Fe", "2a", 0.75, 0.25, 0], ["B", "2c", 0.25, 0.25, 0.8348], ["N", "2c", 0.25, 0.25, 0.6539]], "relaxed_in": "r²SCAN", "starting_structure": "a calculated one from the Alexandria database"}, "values": {"anisotropy_constant_MJ_per_m3": 0.33, "anisotropy_energy_meV_per_magnetic_atom": 0.11, "easy_axis": "c", "direction_is_clear_of_the_k_point_error": true, "orbital_moments_μB": {"spins along c": {"La": -0.002, "Fe": 0.045}, "spins along a": {"La": -0.008, "Fe": 0.051}}}, "ground_state": {"method": "r²SCAN", "program": "dft", "energy_above_hull_meV_per_atom": 83, "magnetic_order": "antiferromagnetic"}, "notes_on_the_results": {"notes": ["In the calculated order, spins are parallel out to 7.75 Å, and opposed in all of the Fe–Fe pairs at 8.02 Å and in none at 8.17 Å. The real crystal's pattern can be another.", "Spin–orbit coupling is added to the collinear state by second variation. In r²SCAN the spin moments within atomic spheres are La ±0.07, Fe ±2.08, B ±0.06 μB.", "The easy axis is c. Spins at right angles to it, along a, cost 0.111 meV per magnetic atom more, so K = 0.333 MJ/m³, to within about 0.007 from the k-points and how they are summed.", "In meV per magnetic atom, the energy along a less that along c is made of +0.191 from spin–orbit coupling in second variation with smearing, +0.004 from removing the smearing and −0.084 from the dipolar fields between the atoms (without a sample's shape). Half the change in each element's spin–orbit energy is La +0.019, Fe +0.173, B +0.000, N +0.001. That splits what two elements cause together equally between them, and would add up to the first part if second order were exact.", "Orbital moments are means over a site's atoms, projected on orthogonalised (Löwdin) atomic orbitals, in second variation, and positive where parallel to the atom's spin.", "The dipolar part is summed over the spin density of the run without spin–orbit coupling. It leaves out each atom's field on itself, taking an atom to be all the points that lie nearest to it. With touching spheres as the atoms, it would be −0.087 meV per magnetic atom, in place of −0.084.", "In its projected form, r²SCAN sees the spin density only along the direction that is being tested, so a tilt of the spins away from that direction has no exchange field.", "The finest k-mesh has 1,600 points. The directions' energies are summed on it by tetrahedra, which have no smearing but converge more slowly with the k-mesh. The density, the spin and orbital moments and the elements' shares have a Gaussian smearing of 0.1 eV. The PAW data and the cutoff, of 561 eV, are the defaults of the DFT code."]}, "run_times": {"this_property": ["r²SCAN single point (16 atoms, 200 k-points, spin-polarised): 69 s on 4 vCPUs (Intel Xeon).", "NumPy and SciPy, dipolar sum over the spin density: 19 s on 4 vCPUs (Intel Xeon).", "r²SCAN single point with force-theorem magnetic anisotropy, continued from the converged state (16 atoms, 200 k-points, 1,600-point k-mesh for the non-self-consistent bands, spin-polarised): 11 min on 4 vCPUs (Intel Xeon).", "Together these used 51 vCPU-minutes."]}}